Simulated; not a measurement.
{"formula": "Ag3At2Cl", "space_group": "Imm2", "property": "electric field gradients and quadrupole couplings", "method": {"name": "r²SCAN+rVV10", "program": "dft", "known_error": "In our tests on 74 crystals, 83 quadrupole couplings of various elements lay typically 10% from the measured ones, and within 25% four times in five, though small ones can be far off."}, "notes": ["The gradients are for atoms at rest. Vzz is the tensor's principal value of largest size. A coupling is the size of eQVzz/h, for the isotope's tabulated quadrupole moment Q (Stone, IAEA, INDC(NDS)-0833, 2021). A site's number counts its element's sites in the structure's order.", "Spin–orbit coupling is left out, which can move the gradients at and beside At. In our tests it moved some heavy elements' by next to nothing, and Bi's in Bi₂Se₃ by over half.", "We haven't compared a gradient at At with measurement, so the known error doesn't cover it.", "The remaining notes are on the crystal's structure and ground state.", "Nearly all the compounds of At from which the hull is built are copies of like elements' compounds, so a missing competing phase is likelier than usual.", "Spin–orbit coupling, left out unless a result names it, is strong in At. In our r²SCAN tests it raised four astatides' formation energies by 0.2 eV per At atom, lowered KAtF₄'s by as much, and narrowed the astatides' gaps by up to 0.9 eV.", "The ground state's two gaps alone don't show whether spin–orbit coupling has inverted the bands.", "r²SCAN+rVV10 puts Cu's and Ag's filled d levels too high, so such a compound's gap is typically 0.6 to 1.1 eV too narrow, and can close.", "With spin–orbit coupling a gap in r²SCAN+rVV10 is usually too narrow, unless the bands are inverted, so it needn't be nearer the real one than the gap without."], "caution": "The crystal's structure or ground state is in some doubt; see the notes after the results.", "structure": {"cell": {"a": 5.366, "b": 14.217, "c": 4.517}, "sites": [["Ag", "2a", 0, 0, 0], ["Ag", "4d", 0, 0.3461, 0.2665], ["At", "4d", 0, 0.1523, 0.4921], ["Cl", "2b", 0, 0.5, 0.5784]], "relaxed_in": "r²SCAN+rVV10", "starting_structure": "a guess, made by putting other elements into another crystal's structure, with its cell estimated from like compounds, by learned potentials and a fit to DFT's volumes"}, "values": {"sites": {"Ag1": {"Vzz_1e21_V_per_m2": -3.34, "asymmetry": 0.04}, "Ag2": {"Vzz_1e21_V_per_m2": 5.45, "asymmetry": 0.38}, "At": {"Vzz_1e21_V_per_m2": -29.8, "asymmetry": 0.06}, "Cl": {"Vzz_1e21_V_per_m2": -4.3, "asymmetry": 0.16, "Vzz_axis": "along c", "isotope": "35Cl", "quadrupole_coupling_size_MHz": 8.5, "highest_NQR_line_MHz": 4.27}}}, "ground_state": {"method": "r²SCAN+rVV10", "program": "dft", "energy_above_hull_meV_per_atom": 54, "magnetic_order": "none"}, "notes_on_the_results": {"notes": ["By Löwdin's projections, Cl's p orbital along the axis of Vzz holds 1.91 electrons, and the two across it 1.85 each on average. These counts move charge from anions to cations, so they compare only between sites with like neighbours, and to about 0.03 electron. In our tests an imbalance of under 0.2 electron followed the gradient poorly.", "The remaining notes are on the crystal's structure and ground state.", "The crystal's relaxation moved far from the starting structure."]}, "run_times": {"this_property": ["r²SCAN+rVV10 single point with electric field gradients (6 atoms, 240 k-points): 46 s on 4 vCPUs (Intel Xeon).", "r²SCAN+rVV10 single point (6 atoms, 240 k-points): 51 s on 4 vCPUs (Intel Xeon).", "Together these used 6.5 vCPU-minutes."]}}